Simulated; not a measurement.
{"formula": "Y3CuSiSe7", "space_group": "P6_3", "property": "refractive index and optical absorption", "method": {"name": "r²SCAN by independent particles, moved to HSE06's gap, without excitons, local fields, phonons or spin–orbit coupling", "program": "dft", "known_error": "In our tests on 54 crystals with direct gaps over 1.2 eV, it missed the refractive index measured below the gap by 3% on average, while Abbe numbers were about a quarter too high, and absorption near the edge was often only half the measured."}, "notes": ["The onsets share the error of HSE06's gap. In our tests on 80 compounds of Cu or Ag, HSE06 missed the measured gap by 0.35 eV on average, and was usually too narrow.", "Coordinates of k are in the reciprocal axes of the conventional cell.", "The remaining notes are on the crystal's structure and ground state.", "r²SCAN puts Cu's and Ag's filled d levels too high, so such a compound's gap is typically 0.6 to 1.1 eV too narrow, and can close."], "caution": "Some of these results are doubtful; see the notes after them.", "values": {"refractive_index_at_long_wavelengths": 2.75, "electronic_permittivity": 7.56, "refractive_index_at_589_nm": 2.98, "refractive_index_at_589_nm_by_polarisation": {"across c": 3.01, "along c": 2.91}, "birefringence_at_long_wavelengths": 0.069, "birefringence_at_589_nm": 0.108, "abbe_number": null, "onset_of_direct_absorption_at_1_per_μm_eV": 2.91, "onset_above_band_gap_eV": 0.48, "onset_of_direct_absorption_at_10_per_μm_eV": 3.32, "direct_absorption_at_589_nm_per_μm": 0, "efficiency_of_an_ideal_solar_cell_0.5_μm_thick_by_direct_absorption_percent": 5.4}, "structure": {"cell": {"a": 10.311, "c": 6.033}, "sites": [["Y", "6c", 0.1344, 0.3565, 0], ["Cu", "2a", 0, 0, 0.4474], ["Si", "2b", "1/3", "2/3", 0.5906], ["Se", "2b", "1/3", "2/3", 0.2169], ["Se", "6c", 0.1002, 0.26, 0.4642], ["Se", "6c", 0.1013, 0.5784, 0.7429]], "relaxed_in": "r²SCAN", "starting_structure": "a calculated one from the Materials Project"}, "ground_state": {"method": "r²SCAN", "program": "dft", "energy_above_hull_meV_per_atom": 0, "magnetic_order": "none"}, "notes_on_the_results": {"notes": ["Every transition is moved up by 0.56 eV, which makes the least direct gap 2.67 eV, as in HSE06. The band gap in HSE06 is 2.43 eV, and without phonons nothing is absorbed between the two.", "The transition across r²SCAN's least direct gap, at a point near k = (0.33, 0.25, 0), is weak: its Kane energy 2|p|²/m is 0.02 eV, as a mean over polarisations (0.02 across c and 0.00 along c). The first transition at that point whose mean Kane energy is 1 eV or more lies 0.98 eV higher.", "Some polarisation reaches 1 per μm at 2.89 eV, and at 3.05 eV all of them do, a spread of 0.16 eV. By axis, it is first reached at 2.89 eV across c and 3.05 eV along c.", "Up to 10 eV, the mean ε₂, smoothed, has a peak of 11 at 5.8 eV.", "The mean index rises by 0.2192 from 656 to 486 nm, for an Abbe number of 9.0, which doesn't count, since the crystal absorbs at or near those wavelengths.", "Sunlight (AM1.5G) offers 7.1 mA/cm² above the band gap of 2.43 eV, of which a film 500 nm thick on a mirror, with no reflection at its front, absorbs 2.8 by direct transitions. With only the radiative loss of a perfect absorber with that gap, a film's efficiency would be 5.4%.", "Spin–orbit coupling, which is left out, narrows the band gap by 0.07 eV, and may move the onsets by as much."]}, "run_times": {"this_property": ["HSE06 single point with band energies (24 atoms, 36 k-points, bands at 3 k-points): 92 s on 32 vCPUs (AMD EPYC).", "r²SCAN single point with independent-particle optics, 2 runs (24 atoms, 45 k-points): 87 s (1 k-point for the optics, 71 empty bands) and 27 min (133 empty bands) on 4 vCPUs (AMD EPYC).", "Together these used 2.7 vCPU-hours."]}}